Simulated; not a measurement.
{"formula": "Dy2OSeF2", "space_group": "P6_3/m", "property": "electric field gradients and quadrupole couplings", "method": {"name": "r²SCAN", "program": "our DFT code", "known_error": "In our tests on 74 crystals, 83 quadrupole couplings of various elements lay typically 10% from the measured ones, and within 25% four times in five, though small ones can be far off."}, "notes": ["The gradients are for atoms at rest. Vzz is the tensor's principal value of largest size. A coupling is the size of eQVzz/h, for the isotope's tabulated quadrupole moment Q (Stone, IAEA, INDC(NDS)-0833, 2021). A site's number counts its element's sites in the structure's order.", "Any hyperfine field from the 4f moments of Dy is left out.", "The remaining notes are on the crystal's structure and ground state.", "Dy is calculated as trivalent, with its 4f electrons held in the core, so their moment and levels are left out. Its PAW file is pslibrary's, regenerated with an added f projector that was set by agreement with VASP.", "The gap in r²SCAN is usually too narrow, but the 4f levels that are left out, above all Pr's and Tb's, can really lie inside a wide gap, and make the real one narrower still."], "caution": "Some of these results are doubtful; see the notes after them.", "values": {"sites": {"Dy1": {"Vzz_1e21_V_per_m2": null}, "Dy2": {"Vzz_1e21_V_per_m2": null}, "O": {"Vzz_1e21_V_per_m2": 1.33, "asymmetry": 0.14, "Vzz_axis": "at right angles to c", "isotope": "17O", "quadrupole_coupling_size_MHz": 0.825, "highest_NQR_line_MHz": 0.246}, "Se": {"Vzz_1e21_V_per_m2": -5.14, "asymmetry": 0.53}, "F1": {"Vzz_1e21_V_per_m2": 2.04, "asymmetry": 0.24}, "F2": {"Vzz_1e21_V_per_m2": -3.45, "asymmetry": 0.4}}}, "structure": {"cell": {"a": 13.295, "c": 3.715}, "sites": [["Dy", "6h", 0.0553, 0.2887, 0.25], ["Dy", "6h", 0.1168, 0.6029, 0.25], ["O", "6h", 0.4266, 0.0143, 0.25], ["Se", "6h", 0.4871, 0.281, 0.25], ["F", "6h", 0.0663, 0.7521, 0.25], ["F", "6h", 0.2073, 0.1059, 0.25]], "relaxed_in": "r²SCAN", "starting_structure": "a calculated one from the Materials Project"}, "ground_state": {"method": "r²SCAN", "program": "our DFT code", "energy_above_hull_meV_per_atom": 0, "magnetic_order_without_4f_moments": "none"}, "notes_on_the_results": {"notes": ["In 10²¹ V/m², Vzz comes out as −8.61 (asymmetry 0.61) at Dy1 and +14.5 (asymmetry 0.61) at Dy2. That isn't given as a value, since the 4f electrons are frozen as a round shell, which leaves out their own gradient.", "Among the atoms of O, Vzz lies along 3 different directions.", "By Löwdin's projections, O's p orbital along the axis of Vzz holds 1.64 electrons, and the two across it 1.67 each on average. These counts move charge from anions to cations, so they compare only between sites with like neighbours, and to about 0.03 electron. In our tests an imbalance of under 0.2 electron followed the gradient poorly."]}, "run_times": {"this_property": ["Our DFT code, r²SCAN single point with electric field gradients (36 atoms, 90 k-points): 19 s on 16 vCPUs (AMD EPYC).", "Our DFT code, r²SCAN single point (36 atoms, 90 k-points): 33 s on 16 vCPUs (AMD EPYC).", "Together these used 14 vCPU-minutes."]}}